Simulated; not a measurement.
{"material": "amorphous Hf₇₃Si₂₁Zr₆ oxynitride with 24% N", "family": "amorphous high-κ oxides", "design": {"base": "Hf", "second": "Si", "second_percent": 21, "third": "Zr", "third_percent": 6, "fourth": null, "fourth_percent": 0, "nitrogen": 24}, "nominal_atomic_percent": {"Hf": 26.21, "N": 15.38, "O": 48.72, "Si": 7.54, "Zr": 2.15}, "method": "The learned potential PET-MAD-S 1.6 cooled 6 melts of about 102 atoms (starting temperature 4200 to 4500 K) at 93 to 99 K/ps, with its pressure corrected to DFT's, to 45% of their starting temperature, and then to 300 K in a few ps. r²SCAN+rVV10 then relaxed each glass's atoms and volume at 0 K. Springs kept the hot anions from pairing. So fast a quench leaves more disorder than a real glass has, and the composition may really crystallise or unmix. VASP then calculated the cells in r²SCAN+rVV10 at one k-point, without spin. A cell counts as relaxed if no force is over 0.15 eV/Å. A learned potential proposes how the ions follow a strain or a field, and directions in which it slides are pinned. That can leave one cell's modulus a fifth too high. The moduli are Voigt's averages, an upper bound. Neighbours are counted within 1.32 times the cation's usual distance to its three nearest anions, and their means are over the cations. The mean bond length averages each kind of bond's median. The formation energy is from the elements' crystals and molecules, whose runs had their own cutoff and k-meshes, with no correction. The electrons' responses are plain r²SCAN's. The spectrum is of independent electrons on a finer mesh, with the empty bands raised by HSE06's shift. Tauc's line is fitted where α is 30,000 to 200,000 per cm, and no gap is given where it ends well below the cells' lowest transitions. The index is at 633 nm, from ε∞ in a finite field, with that spectrum's dispersion.", "check_against_measurements": {"summary": "Against measurements on dense films and bulk glasses of oxides and oxynitrides, this method's mean error, and its root-mean-square error in a change, were: density 1% low and 5% (45 cases); Young's modulus 18% low and 21% (29 cases); index 1% high and 3% (34 cases); dielectric constant κ 3% low and 37% (76 cases); Tauc gap 13% low and 23% (31 cases, and 1 with no value). Over amorphous materials of all sorts, they were 1% high and 2% for 50 bond lengths, and 1% high and 13% for 53 coordination numbers. No formation energy or thermal conductivity was compared.", "properties": {"density": {"bar": "met", "least_change_taken_as_resolved": "12%"}, "Young's modulus": {"bar": "missed, with an error in a change of 21% (23% among films), against a bar of 11% and 64% for predicting no change", "least_change_taken_as_resolved": "26%"}, "refractive index": {"bar": "missed, with an error in a change of 4.1% among films, against a bar of 3.5% and 19% for predicting no change", "least_change_taken_as_resolved": "7%"}, "dielectric constant κ": {"bar": "missed, with an error in a change of 37% (45% among films), against a bar of 15% and 90% for predicting no change", "least_change_taken_as_resolved": "57%"}, "Tauc gap": {"bar": "missed, with an error in a change of 23%, against a bar of 9% and 39% for predicting no change", "least_change_taken_as_resolved": "26%"}, "mean bond length": {"bar": "missed, with an error in a change of 2.7% among films, against a bar of 2% and 22% for predicting no change", "least_change_taken_as_resolved": "4%"}, "mean coordination number": {"bar": "missed, with an error in a change of 13% (15% among films), against a bar of 10% and 69% for predicting no change", "least_change_taken_as_resolved": "17%"}}}, "density_g_per_cm3": {"mean": 8.174, "standard_error": 0.076, "cells": 6}, "youngs_modulus_gpa": {"mean": 147.286, "standard_error": 6.994, "cells": 6}, "refractive_index": {"mean": 2.168, "standard_error": 0.014, "cells": 4}, "static_dielectric_constant": {"mean": 17.967, "standard_error": 0.576, "cells": 4}, "tauc_gap_ev": {"mean": 4.027, "standard_error": 0.101, "cells": 4}, "mean_coordination": {"mean": 5.744, "standard_error": 0.057, "cells": 6}, "mean_bond_length_angstrom": {"mean": 2.062, "standard_error": 0.004, "cells": 6}, "formation_energy_ev_per_atom": {"mean": -3.025, "standard_error": 0.013, "cells": 6}, "reuss_lower_bound_on_youngs_modulus_gpa": 131.205, "neighbours": {"Hf": {"N": {"number": 1.688, "median_distance_angstrom": 2.159}, "O": {"number": 4.519, "median_distance_angstrom": 2.118}}, "N": {"Hf": {"number": 2.872, "median_distance_angstrom": 2.159}, "Si": {"number": 0.681, "median_distance_angstrom": 1.708}, "Zr": {"number": 0.202, "median_distance_angstrom": 2.185}}, "O": {"Hf": {"number": 2.434, "median_distance_angstrom": 2.118}, "Si": {"number": 0.407, "median_distance_angstrom": 1.644}, "Zr": {"number": 0.205, "median_distance_angstrom": 2.122}}, "Si": {"N": {"number": 1.391, "median_distance_angstrom": 1.708}, "O": {"number": 2.63, "median_distance_angstrom": 1.644}}, "Zr": {"N": {"number": 1.462, "median_distance_angstrom": 2.185}, "O": {"number": 4.692, "median_distance_angstrom": 2.122}}}, "spectrum": {"note": "Near and below the gap it includes the defect states that so fast a quench leaves.", "photon_energy_ev": [3.0, 3.5, 4.0, 4.5, 5.0, 5.5, 6.0, 6.5, 7.0], "epsilon_2": [0.0, 0.0, 0.021, 0.321, 0.988, 2.076, 2.933, 3.801, 4.389]}, "notes_on_the_results": {"remarks": ["HSE06's highest filled and lowest empty levels at Γ, which may be a defect's, lie 4.04, 4.05, 4.02, 4.09 eV apart in the cells. It puts the six levels on each side of the gap 0.91 eV further apart, on average, than r²SCAN does.", "Tauc's line is fitted to the cells' mean r²SCAN spectrum of independent electrons, raised by that much, where α is 30,000 to 200,000 cm⁻¹. α first reaches 10,000 cm⁻¹ at 4.25 eV and 100,000 cm⁻¹ at 5.05 eV.", "The cells' own indices are 2.200, 2.153, 2.182, 2.136, and those cells' mean density is 8.103 g/cm³."]}, "run_times": ["melt and quench on the learned potential PET-MAD-S 1.6 (with VASP's single points, to correct its pressure), 6 runs (95 to 103 atoms): 5,282 to 6,266 s each on 4 vCPUs (AMD EPYC).", "r²SCAN+rVV10 relaxation in VASP, 6 runs (95 to 103 atoms): 425 to 2,180 s each on 16 vCPUs (AMD EPYC, Intel Xeon).", "r²SCAN response to a field in VASP, 4 runs (103 atoms): 987 to 1,870 s each on 16 vCPUs (AMD EPYC, Intel Xeon).", "r²SCAN+rVV10 force constants in VASP, 4 runs (103 atoms): 463 to 560 s each on 16 vCPUs (AMD EPYC, Intel Xeon).", "r²SCAN+rVV10 elastic constants in VASP, 6 runs (95 to 103 atoms): 799 to 1,395 s each on 16 vCPUs (AMD EPYC, Intel Xeon).", "HSE06 levels in VASP, 4 runs (103 atoms): 157 to 205 s each on 16 vCPUs (AMD EPYC, Intel Xeon).", "r²SCAN optical spectrum in VASP, 4 runs (103 atoms): 528 to 925 s each on 16 vCPUs (AMD EPYC, Intel Xeon)."]}